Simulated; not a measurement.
{"formula": "CaMgSiO4", "space_group": "Pnma", "property": "surface energy and band edges", "of": {"face": "(1 0 0)", "termination": "Ca, with 2 O at 0.85 Å beneath it as cut"}, "method": {"name": "r²SCAN on a slab, with HSE06 for the band edges that are marked so", "program": "dft", "known_error": "In our tests on ten faces, ionisation energies were on average 0.4 eV off in HSE06 and 0.8 in r²SCAN, and up to 1.1 and 1.7 too low (MgO), and seven faces' affinities 0.3 and 0.4 eV off on average, and up to 0.9 and 1.2; the surface energy is untested."}, "notes": ["Those differ slightly, which adds to the error of any difference between the runs, and can by itself fail a check.", "The band edges are the crystal's own, and leave out the face's states in the gap.", "The cut breaks 19.6 Ca–O (2.40 to 2.48 Å) bonds per nm², for the two new faces together.", "The slab is bare and stoichiometric. A learned potential (PET-OMat) chose its cut and starting positions, from which r²SCAN relaxed it, with its middle held. A reconstruction may have been missed.", "The remaining notes are on the crystal's structure and ground state.", "The gap in r²SCAN is typically 20 to 30% too narrow, by our tests."], "caution": "The crystal's structure or ground state is in some doubt; see the notes after the results.", "structure": {"cell": {"a": 11.091, "b": 6.366, "c": 4.815}, "sites": [["Ca", "4c", 0.2236, 0.25, 0.4777], ["Mg", "4a", 0, 0, 0], ["Si", "4c", 0.4194, 0.25, 0.911], ["O", "4c", 0.0518, 0.25, 0.7476], ["O", "4c", 0.4232, 0.25, 0.2469], ["O", "8d", 0.1469, 0.5448, 0.2723]], "relaxed_in": "r²SCAN", "starting_structure": "a measured one from the Crystallography Open Database", "slab": {"atoms": 56, "thickness_A": 22.2, "surface_cell": {"a": 4.81, "b": 6.37, "gamma": 90.0}}}, "values": {"surface_energy_J_per_m2": 1.18, "ionisation_energy_eV": 4.18, "electron_affinity_eV": -1.28, "ionisation_energy_hse06_eV": 4.92, "electron_affinity_hse06_eV": -1.61, "filled_surface_states_above_valence_top_eV": 0.25, "tensile_surface_stress_averaged_over_directions_N_per_m": -0.9, "outer_atoms_move_out_from_slab_middle_A": {"Ca": -0.34}}, "ground_state": {"method": "r²SCAN", "program": "dft", "energy_above_hull_meV_per_atom": 0, "magnetic_order": "none"}, "notes_on_the_results": {"notes": ["The slab's lowest empty level lies 1.8 eV below the crystal's conduction band. It isn't counted as a state of the face, since it is bound by under 0.7 eV, if at all, and so probably spreads into the vacuum.", "The remaining notes are on the crystal's structure and ground state.", "Learned potentials relaxed some other structures of this formula and put them higher, and DFT didn't calculate them, so one may still be lower."]}, "run_times": {"this_property": ["The learned potential PET-OMat, first guess at the structure, which DFT may not use (28 atoms): 9 s on 4 vCPUs (Intel Xeon).", "The learned potential PET-OMat, screening and relaxations of candidate slabs, 4 runs: from 2.3 min (at most 128 atoms, 1 face) to 8.7 min (at most 128 atoms, 13 faces) on 16 vCPUs (Intel Xeon), summing to 19 min.", "r²SCAN relaxation in a fixed cell (28 atoms, 12 k-points, cell with vacuum, 5 steps): 2.0 min on 4 vCPUs (AMD EPYC 7R43).", "r²SCAN relaxation in a fixed cell, 5 runs (cell with vacuum): from 33 s (56 atoms, 12 k-points, 4 steps) to 2.2 min (168 atoms, 4 k-points, 5 steps) on 16 vCPUs (AMD EPYC), summing to 6.3 min.", "r²SCAN single point, 5 runs: from 19 s (28 atoms, 60 k-points) to 48 s (28 atoms, 20 k-points, cell with vacuum) on 4 vCPUs, summing to 2.5 min.", "r²SCAN single point, 8 runs: from 21 s (56 atoms, 24 k-points) to 2.0 min (168 atoms, 6 k-points, cell with vacuum) on 16 vCPUs (AMD EPYC), summing to 7.6 min.", "r²SCAN single point with band energies, 3 runs (cell with vacuum): from 81 s (56 atoms, 20 k-points, bands at 22 k-points) to 4.8 min (168 atoms, 6 k-points, bands at 12 k-points) on 16 vCPUs (AMD EPYC), summing to 7.9 min.", "r²SCAN single point with band energies, 2 runs (28 atoms, bands at 1 k-point): 9 s (18 k-points) and 11 s (30 k-points) on 4 vCPUs (AMD EPYC).", "HSE06 single point (28 atoms, 18 k-points): 11 s on 16 vCPUs (AMD EPYC).", "HSE06 single point, 2 runs (cell with vacuum): 1.8 min (28 atoms, 6 k-points) and 7.8 min (56 atoms, 3 k-points) on 16 vCPUs (AMD EPYC).", "HSE06 single point (112 atoms, 4 k-points, cell with vacuum): 54 min on 32 vCPUs (AMD EPYC).", "Together these used 43 vCPU-hours.", "These runs were for 3 cuts of its faces together."]}}